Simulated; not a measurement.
{"formula": "RbNb3O6(TeO3)2", "space_group": "Pbcm", "property": "Bader charges", "method": {"name": "r²SCAN, with Bader's analysis of the density", "program": "our DFT code", "known_error": "In our tests on over 100 crystals, our DFT code's and VASP's mean charges of an element differed by 0.01 e in the median, and by about 0.3 e at most, in perchlorates, where our DFT code's match a calculation with all the electrons."}, "notes": ["Sites are numbered by element in the order of the structure's list, and are given only where an element's atoms differ by 0.05 e or more.", "A Bader charge is not an oxidation state: in a salt it's usually smaller, and in an alloy it also counts how the atoms share the space.", "Our own script averages the atoms' charges, and gives any maximum of the density on a bond between two like atoms of a non-metal or metalloid to those atoms.", "The values leave out spin–orbit coupling.", "The remaining notes are on the crystal's structure and ground state.", "The gap in r²SCAN is typically 20 to 30% too narrow, by our tests."], "structure": {"cell": {"a": 4.029, "b": 14.983, "c": 17.573}, "sites": [["Rb", "4d", 0.2207, 0.0752, 0.25], ["Nb", "4d", 0.2416, 0.7936, 0.25], ["Nb", "8e", 0.2358, 0.6506, 0.0696], ["Te", "8e", 0.3816, 0.0872, 0.5968], ["O", "4c", 0.7029, 0.25, 0], ["O", "4d", 0.2067, 0.2997, 0.25], ["O", "8e", 0.21, 0.1466, 0.068], ["O", "8e", 0.2867, 0.5677, 0.5234], ["O", "8e", 0.2945, 0.7077, 0.1679], ["O", "8e", 0.2978, 0.6046, 0.6736], ["O", "8e", 0.2993, 0.5306, 0.1274]], "relaxed_in": "r²SCAN", "starting_structure": "a calculated one from the Materials Project"}, "values": {"mean_charges_e": {"Rb": 0.89, "Nb": 2.89, "Te": 2.43, "O": -1.2}, "charges_of_unlike_sites_e": {"O1": -1.19, "O2": -1.15, "O3": -1.13, "O4": -1.22, "O5": -1.2, "O6": -1.24, "O7": -1.24}, "mean_basin_volumes_Å3": {"Rb": 24.4, "Nb": 9.2, "Te": 18.3, "O": 14.7}}, "ground_state": {"method": "r²SCAN", "program": "our DFT code", "energy_above_hull_meV_per_atom": 0, "magnetic_order": "none"}, "run_times": {"this_property": ["Our DFT code, r²SCAN single point with Bader charges (72 atoms, 40 k-points): 1.7 min on 16 vCPUs (Intel Xeon)."]}}